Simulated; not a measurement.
{"material": "amorphous SiO₂/largely crystalline HfO₂ with an oxide layer of 75% Ta and 25% Ca", "family": "dipole layers between amorphous silica and largely crystalline hafnia", "design": {"dopant": "Ca", "codopant": "Ta", "share": 75}, "added_cations_1e14_per_cm2": {"Ca": 1.81, "Ta": 5.44}, "method": "Learned potentials made this structure. NEP89 quenched the two films, and PET-MAD relaxed them, and then, with every mass set to 25 u, melted the middle of the stack at 5000 K, held it at 3200 K for 4.5 ps, cooled it to 1400 K in 9 ps and then to 100 K, and relaxed it. r²SCAN at 500 eV (PAW, Γ point, dipole correction) then relaxed it for up to 12 steps, towards 0.12 eV/Å. Atoms tagged 0 stayed where the potentials put them, and those tagged 2 moved as one body. The undoped stacks' and crystalline oxides' values were calculated beforehand in the DFT code, with the same PAW files. A threshold shift is the vacuum step of a blank, which is the same stack with a layer of HfO₂, less this stack's.", "check_against_measurements": "This method missed its check: for six elements, differences between mean shifts were 0.32 V off, where 0.25 was allowed and predicting no change gives 0.44. That supports a large change's direction, and not its size. The other quantities are unchecked. No measured shift was compared for Ca.", "limits": "There is no silicon channel, gate metal or fixed charge, and the layer was put at the interface by hand. The potentials have no explicit long-range electrostatics. PET-MAD's energies favour large dipoles more than r²SCAN's do, so it probably exaggerates differences between layers. The slab's free faces can set its gap. The melt's height is fixed by an assumed volume for each oxide, which the added thickness mostly repeats.", "note": "This is one small glass. Its step scatters from glass to glass by 0.6 to 1.2 V, depending on the layer, so only the mean of many is a prediction. A state's shares are as the DFT code divides it among the atoms, and another division would give other shares.", "zero_of_the_shifts": "The blank only adds HfO₂ to HfO₂, which should shift nothing, yet its vacuum step lies 0.26 ± 0.05 V from that of the stack with no layer, for an unknown cause. So the zero of these shifts is unsure by about that much, and those from the blank were mostly more negative than the measured ones.", "threshold_shift_of_all_cells_V": {"mean": -0.268, "standard_error": 0.07, "cells": 128, "mean_from_the_stack_with_no_layer": -0.003}, "r2SCAN": {"vacuum_step_hafnia_less_silica_eV": 0.138, "slab_gap_eV": 3.816, "highest_filled_state_shares": {"O": 0.93, "Si": 0.0, "Hf": 0.06, "Ca": 0.0, "Ta": 0.0}, "lowest_empty_state_shares": {"O": 0.36, "Si": 0.02, "Hf": 0.05, "Ca": 0.02, "Ta": 0.55}, "threshold_shift_V": -0.592, "largest_force_left_eV_per_angstrom": 0.098, "dopants": {"Ca": {"effective_coordination_number": 6.04, "oxygen_bond_angstrom": 2.395, "share_of_its_oxygens_on_Si": 0.23, "share_of_its_oxygens_on_Hf": 0.62}, "Ta": {"effective_coordination_number": 4.57, "oxygen_bond_angstrom": 1.914, "share_of_its_oxygens_on_Si": 0.3, "share_of_its_oxygens_on_Hf": 0.56}}, "Si_O_Si_bridges": 42, "oxygens_on_one_Si": 12, "O_O_bonds": 0}, "structure_from_the_learned_potentials": {"cell_angstrom": [10.5, 10.5, 30.0], "elements": "O O Si Si Si O O O Si O O Si O O Si O Si O Si Si O O O O O Si O Si O O O O Si O Si Si O O Si O O O O Si O O O O O O Si O O Si O O O O O O Si O Si O Si Si O O O Si Si O O O O O O O Hf O O Hf O Hf O Hf Hf O Hf O Hf Hf O O Hf O O O Hf O O O O O O Hf O O Hf O O Hf O O Hf O Hf O Hf O Hf Hf Hf O Hf O Hf O O O Hf O O O O O O O O O Hf O O Hf O O Ca O Ta O Ca Ta O O Ta O O Ta O Ta O O O O O Ta O O O", "tags": "1110001110011001101110100001111000000010001001111010111100111110101110002211112111212211122112112221222112211121111121111221221112121211221111121111111111111111111111111", "positions_angstrom": [[4.323, 9.932, 11.047], [8.825, 1.214, 13.485], [2.726, 2.072, 12.096], [5.177, 0.056, 7.08], [10.236, 8.836, 7.466], [8.065, 0.122, 8.779], [1.66, 0.293, 15.243], [1.813, 9.518, 10.148], [5.66, 2.325, 11.701], [1.141, 4.42, 7.86], [4.697, 5.555, 5.9], [1.486, 10.33, 13.735], [0.026, 1.032, 9.902], [2.021, 5.082, 5.495], [1.091, 3.98, 6.293], [2.254, 3.562, 12.483], [3.755, 8.817, 12.062], [6.965, 6.523, 7.043], [9.347, 10.382, 9.801], [4.873, 4.8, 9.727], [1.296, 6.65, 9.552], [5.476, 10.496, 8.643], [7.982, 6.806, 9.448], [4.266, 1.364, 6.681], [8.49, 2.088, 7.05], [3.159, 6.142, 6.025], [2.283, 10.496, 5.71], [5.695, 10.164, 10.208], [2.686, 9.415, 13.132], [8.904, 10.092, 11.318], [5.479, 6.206, 10.297], [9.384, 10.019, 6.67], [2.674, 8.983, 6.223], [4.204, 9.258, 6.801], [2.622, 1.268, 6.693], [8.585, 3.684, 6.707], [8.774, 4.814, 7.887], [2.877, 6.382, 7.612], [1.623, 0.594, 9.711], [6.706, 0.15, 6.474], [2.934, 7.616, 5.341], [1.292, 8.655, 7.055], [7.904, 9.206, 13.588], [8.154, 0.487, 7.201], [1.854, 2.555, 6.115], [6.289, 1.022, 10.913], [3.235, 4.773, 9.596], [0.596, 7.798, 11.832], [7.275, 6.788, 12.066], [9.471, 7.399, 7.273], [1.904, 1.692, 16.08], [7.084, 4.106, 6.116], [6.496, 8.743, 10.392], [9.025, 10.202, 12.955], [5.313, 3.537, 10.654], [9.696, 6.477, 13.543], [10.009, 3.853, 5.86], [5.543, 4.683, 8.263], [3.108, 7.63, 11.183], [2.468, 1.669, 10.565], [6.802, 7.134, 10.527], [2.86, 1.324, 17.268], [1.628, 7.898, 10.572], [2.164, 1.002, 8.253], [0.712, 7.052, 13.286], [2.068, 5.464, 8.676], [0.005, 9.747, 13.434], [4.268, 1.851, 12.443], [2.72, 2.76, 15.085], [8.352, 6.4, 7.906], [6.032, 5.204, 6.79], [10.206, 9.215, 9.047], [9.386, 3.35, 23.014], [1.88, 10.211, 22.395], [9.573, 1.886, 20.966], [4.431, 6.928, 18.897], [8.232, 2.356, 16.757], [1.83, 6.373, 18.601], [3.323, 8.611, 22.844], [0.433, 4.157, 14.572], [10.105, 4.977, 20.924], [8.178, 8.604, 19.12], [9.965, 8.695, 24.658], [5.834, 3.65, 21.581], [1.911, 1.616, 24.32], [3.092, 1.575, 22.657], [7.302, 2.186, 14.699], [4.986, 5.712, 21.746], [8.454, 5.133, 19.389], [4.14, 3.393, 22.81], [8.698, 1.432, 22.809], [0.771, 0.04, 20.497], [1.136, 8.558, 20.152], [6.822, 4.767, 23.554], [5.881, 0.007, 21.796], [4.655, 9.472, 18.008], [9.777, 7.045, 22.773], [7.224, 7.758, 24.585], [5.948, 6.631, 23.633], [0.447, 1.493, 19.038], [9.891, 10.186, 22.519], [1.516, 3.567, 22.52], [1.992, 8.663, 24.474], [6.825, 1.939, 22.068], [6.612, 2.811, 12.885], [0.637, 6.937, 24.234], [1.734, 6.826, 22.535], [2.067, 1.807, 20.915], [5.577, 7.331, 20.611], [2.37, 5.18, 20.781], [1.904, 5.042, 24.543], [3.529, 1.714, 19.096], [0.474, 2.396, 16.394], [7.555, 4.637, 21.111], [8.916, 1.608, 18.921], [7.756, 4.866, 17.419], [8.731, 5.254, 22.775], [1.84, 8.501, 17.21], [0.787, 3.271, 20.266], [7.029, 6.731, 19.291], [0.833, 6.642, 20.47], [3.034, 5.187, 22.835], [0.523, 3.399, 24.214], [6.68, 9.167, 20.397], [8.394, 8.554, 23.18], [9.907, 1.434, 24.502], [2.987, 8.564, 18.868], [2.29, 3.427, 18.819], [7.386, 8.557, 17.3], [7.39, 10.348, 23.178], [3.502, 5.037, 19.023], [9.927, 5.225, 24.555], [10.279, 5.876, 16.694], [5.408, 8.402, 22.396], [7.419, 7.024, 22.119], [3.592, 8.173, 20.865], [3.953, 6.778, 23.895], [4.319, 0.035, 23.082], [7.501, 0.226, 18.345], [9.441, 10.047, 19.693], [9.639, 3.893, 16.471], [4.603, 1.206, 20.867], [6.469, 0.542, 15.484], [0.699, 10.284, 24.108], [4.996, 4.645, 17.647], [6.906, 6.371, 14.597], [10.222, 2.847, 12.692], [5.372, 1.644, 17.92], [2.175, 4.411, 14.299], [7.408, 3.005, 19.209], [6.163, 6.585, 17.053], [6.318, 3.292, 17.521], [1.895, 5.974, 13.151], [2.623, 5.611, 15.827], [6.157, 10.138, 17.119], [4.653, 3.625, 19.971], [1.541, 1.211, 12.847], [1.335, 6.863, 16.487], [8.875, 4.394, 11.871], [6.442, 8.083, 14.041], [9.878, 3.753, 18.624], [5.638, 8.579, 15.589], [2.605, 10.418, 19.47], [9.524, 7.003, 19.446], [5.999, 3.285, 15.667], [8.243, 5.404, 13.209], [1.013, 7.693, 14.768], [4.981, 8.175, 12.887], [8.464, 4.01, 14.589]]}, "structure_after_r2SCAN": {"cell_angstrom": [10.5, 10.5, 30.0], "elements": "O O Si Si Si O O O Si O O Si O O Si O Si O Si Si O O O O O Si O Si O O O O Si O Si Si O O Si O O O O Si O O O O O O Si O O Si O O O O O O Si O Si O Si Si O O O Si Si O O O O O O O Hf O O Hf O Hf O Hf Hf O Hf O Hf Hf O O Hf O O O Hf O O O O O O Hf O O Hf O O Hf O O Hf O Hf O Hf O Hf Hf Hf O Hf O Hf O O O Hf O O O O O O O O O Hf O O Hf O O Ca O Ta O Ca Ta O O Ta O O Ta O Ta O O O O O Ta O O O", "tags": "1110001110011001101110100001111000000010001001111010111100111110101110002211112111212211122112112221222112211121111121111221221112121211221111121111111111111111111111111", "positions_angstrom": [[4.345, 9.961, 11.051], [8.888, 1.236, 13.366], [2.756, 2.104, 12.059], [5.177, 0.056, 7.08], [10.236, 8.836, 7.466], [8.065, 0.122, 8.779], [1.765, 0.305, 15.18], [1.836, 9.53, 10.093], [5.694, 2.371, 11.675], [1.141, 4.42, 7.86], [4.697, 5.555, 5.9], [1.537, 10.338, 13.686], [0.035, 1.04, 9.884], [2.021, 5.082, 5.495], [1.091, 3.98, 6.293], [2.247, 3.596, 12.379], [3.782, 8.802, 12.018], [6.965, 6.523, 7.043], [9.36, 10.39, 9.787], [4.874, 4.834, 9.721], [1.284, 6.655, 9.522], [5.476, 10.496, 8.643], [7.991, 6.828, 9.429], [4.266, 1.364, 6.681], [8.49, 2.088, 7.05], [3.159, 6.142, 6.025], [2.283, 10.496, 5.71], [5.708, 10.193, 10.21], [2.708, 9.398, 13.074], [8.923, 10.055, 11.284], [5.482, 6.247, 10.261], [9.384, 10.019, 6.67], [2.674, 8.983, 6.223], [4.204, 9.258, 6.801], [2.622, 1.268, 6.693], [8.585, 3.684, 6.707], [8.774, 4.814, 7.887], [2.877, 6.382, 7.612], [1.632, 0.607, 9.71], [6.706, 0.15, 6.474], [2.934, 7.616, 5.341], [1.292, 8.655, 7.055], [7.964, 9.204, 13.538], [8.154, 0.487, 7.201], [1.854, 2.555, 6.115], [6.308, 1.06, 10.887], [3.238, 4.788, 9.59], [0.626, 7.841, 11.778], [7.312, 6.815, 12.008], [9.471, 7.399, 7.273], [2.038, 1.734, 15.956], [7.084, 4.106, 6.116], [6.51, 8.772, 10.369], [9.077, 10.205, 12.908], [5.324, 3.58, 10.64], [9.762, 6.453, 13.429], [10.009, 3.853, 5.86], [5.543, 4.683, 8.263], [3.14, 7.648, 11.09], [2.51, 1.674, 10.534], [6.807, 7.169, 10.492], [3.063, 1.406, 17.098], [1.648, 7.916, 10.52], [2.164, 1.002, 8.253], [0.772, 7.061, 13.212], [2.068, 5.464, 8.676], [0.05, 9.766, 13.406], [4.303, 1.908, 12.415], [2.816, 2.795, 14.92], [8.352, 6.4, 7.906], [6.032, 5.204, 6.79], [10.206, 9.215, 9.047], [9.63, 3.42, 22.836], [2.124, 10.281, 22.217], [9.816, 1.941, 20.793], [4.633, 6.974, 18.731], [8.392, 2.4, 16.593], [2.02, 6.423, 18.451], [3.566, 8.681, 22.666], [0.595, 4.284, 14.543], [10.336, 5.045, 20.748], [8.404, 8.68, 18.927], [10.208, 8.764, 24.481], [6.082, 3.712, 21.409], [2.154, 1.686, 24.142], [3.335, 1.644, 22.479], [7.42, 2.212, 14.619], [5.237, 5.786, 21.568], [8.687, 5.234, 19.226], [4.384, 3.463, 22.632], [8.941, 1.501, 22.631], [0.991, 0.097, 20.334], [1.355, 8.613, 20.006], [7.065, 4.837, 23.376], [6.12, 0.077, 21.631], [4.872, 9.513, 17.896], [10.021, 7.114, 22.595], [7.467, 7.827, 24.407], [6.192, 6.701, 23.456], [0.686, 1.55, 18.87], [10.135, 10.256, 22.341], [1.759, 3.636, 22.342], [2.235, 8.732, 24.296], [7.057, 2.008, 21.908], [6.678, 2.893, 12.815], [0.881, 7.007, 24.056], [1.978, 6.896, 22.357], [2.304, 1.88, 20.736], [5.812, 7.406, 20.44], [2.611, 5.253, 20.615], [2.147, 5.111, 24.365], [3.72, 1.759, 18.936], [0.599, 2.419, 16.257], [7.794, 4.703, 20.917], [9.156, 1.648, 18.735], [7.943, 4.892, 17.273], [8.974, 5.324, 22.597], [2.03, 8.553, 17.063], [1.005, 3.326, 20.104], [7.25, 6.798, 19.11], [1.056, 6.705, 20.342], [3.278, 5.257, 22.657], [0.766, 3.469, 24.036], [6.932, 9.237, 20.225], [8.637, 8.624, 23.002], [10.15, 1.504, 24.324], [3.186, 8.614, 18.723], [2.498, 3.491, 18.65], [7.589, 8.603, 17.114], [7.634, 10.417, 23.0], [3.712, 5.087, 18.86], [10.171, 5.295, 24.377], [10.423, 5.932, 16.644], [5.651, 8.472, 22.219], [7.662, 7.096, 21.938], [3.832, 8.254, 20.693], [4.196, 6.847, 23.717], [4.562, 0.105, 22.904], [7.735, 0.263, 18.151], [9.679, 10.11, 19.493], [9.8, 3.961, 16.353], [4.838, 1.263, 20.685], [6.581, 0.558, 15.318], [0.942, 10.354, 23.93], [5.193, 4.697, 17.486], [6.986, 6.339, 14.495], [10.293, 2.922, 12.696], [5.58, 1.656, 17.764], [2.328, 4.486, 14.2], [7.619, 3.005, 19.058], [6.345, 6.631, 16.938], [6.506, 3.327, 17.42], [1.985, 6.023, 13.026], [2.792, 5.69, 15.701], [6.343, 10.182, 16.978], [4.892, 3.691, 19.795], [1.585, 1.22, 12.799], [1.49, 6.904, 16.409], [8.941, 4.418, 11.733], [6.512, 8.05, 13.924], [10.068, 3.787, 18.468], [5.755, 8.59, 15.472], [2.813, 10.472, 19.294], [9.741, 7.089, 19.308], [6.142, 3.327, 15.558], [8.306, 5.388, 13.093], [1.066, 7.702, 14.683], [4.998, 8.124, 12.823], [8.658, 3.989, 14.426]]}, "run_times": ["melt and quench of 2 cells with the learned potential PET-MAD, 64 runs (169 atoms): 2,121 to 4,996 s each on 4 vCPUs (AMD EPYC, Intel Xeon).", "r²SCAN relaxation, 128 runs (169 atoms): 104 to 1,045 s each on 16 vCPUs (AMD EPYC, Intel Xeon).", "HSE06 single point, 4 runs (169 atoms): 406 to 755 s each on 16 vCPUs (AMD EPYC)."]}